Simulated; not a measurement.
{"formula": "Th2Fe17H3", "space_group": "R-3m", "property": "plasma frequency and Fermi velocity", "method": {"name": "r²SCAN", "program": "The DFT code and BoltzTraP2 26.3.1", "known_error": "In our tests on 28 metals, its plasma frequencies missed the measured ones by 13% in the median and were mostly too high, most of all in the magnets Fe and FeSn, at 1.7 and 2.6 times the measured."}, "notes": ["BoltzTraP2 interpolated the bands from 663 irreducible k-points. The sums over the Fermi surface are at 300 K, without spin–orbit coupling. The plasma frequency is Drude's, unscreened. All electrons are taken to have one mean free path λ, which isn't calculated. Correlations that make electrons heavier are left out.", "These are the figures of the magnetic order that is given, and can change much with that order.", "The remaining notes are on the crystal's structure and ground state.", "r²SCAN can give a metal moments that are too large, or that the real one lacks, and can choose the wrong order.", "r²SCAN puts the magnetic metals Cr, Fe and Co too low in energy beside many of their compounds, so this crystal's energy above the hull may be too high."], "values": {"plasma_frequency_eV": 2.65, "rms_fermi_velocity_1e5_m_per_s": 2.58, "resistivity_times_mean_free_path_1e-16_ohm_m2": 23.6, "lowest_plasma_frequency_eV": 2.48, "highest_plasma_frequency_eV": 2.96, "resistivity_times_mean_free_path_along_best_axis_1e-16_ohm_m2": 21.4, "resistivity_times_mean_free_path_along_worst_axis_1e-16_ohm_m2": 24.8, "spin_polarisation_of_current_percent": 74}, "structure": {"cell": {"a": 8.692, "c": 12.502}, "sites": [["Th", "6c", 0, 0, 0.3417], ["Fe", "6c", 0, 0, 0.0959], ["Fe", "9d", 0.5, 0, 0.5], ["Fe", "18f", 0.2811, 0, 0], ["Fe", "18h", 0.165, 0.835, 0.1744], ["H", "9e", 0.5, 0, 0]], "relaxed_in": "r²SCAN", "starting_structure": "a calculated one from the Materials Project"}, "ground_state": {"method": "r²SCAN", "program": "dft", "energy_above_hull_meV_per_atom": 77, "magnetic_order": "ferromagnetic"}, "notes_on_the_results": {"notes": ["The plasma frequency is 2.48 eV in the ab plane and 2.96 along c, with a root mean square of 2.65.", "The resistivity times λ is 24.8 × 10⁻¹⁶ Ω m² in the ab plane and 21.4 along c, with a harmonic mean of 23.6.", "The mean plasma frequency is 2.47 eV for the majority spin and 0.96 eV for the minority spin, which add in squares. In these sums the two spins have 0.16 and 0.34 states per eV and atom, with root-mean-square velocities of 4.30 and 1.13 × 10⁵ m/s. With one relaxation time, the current's spin polarisation is 74%, in favour of the majority spin."]}, "run_times": {"this_property": ["r²SCAN single point with band energies, 13 runs (22 atoms, 400 k-points, spin-polarised): from 36 s (bands at 98 k-points) to 99 s (bands at 160 k-points) on 16 vCPUs (AMD EPYC), summing to 15 min.", "BoltzTraP2, band interpolation and Boltzmann transport, 4 runs (22 atoms, 19 bands): from 9 s (98 irreducible k-points) to 17 s (663 irreducible k-points) on 4 vCPUs (AMD EPYC), summing to 49 s.", "Together these used 4.1 vCPU-hours."]}}